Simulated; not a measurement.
{"formula": "AgB3O5", "space_group": "Pna2_1", "property": "Seebeck coefficient against doping and temperature", "of": {"carriers": "electrons"}, "method": {"name": "Boltzmann equation at a constant relaxation time, on HSE06's bands with spin–orbit coupling, as our own script fitted them to its levels and r²SCAN's", "program": "The DFT code and BoltzTraP2 26.3.1", "known_error": "In our only tests with gaps over 1 eV in r²SCAN, on three oxides and TiCoSb, whose gaps reach 2.2 eV, it fell short of all 14 measured coefficients, typically by a third. Our checks add no k-points between the lines that a note describes, so a value can occasionally be off by several times what they show, above all where many bands cross near an edge, as in a supercell."}, "notes": ["Each mass is that of one parabolic band with as many electrons and the same conductivity or Seebeck coefficient.", "The values without an axis are for grains of all orientations side by side.", "While one sign of carrier conducts, the coefficient depends on how the relaxation time changes with energy, and not on its length. The second set of values has scattering in proportion to the density of states, which in doped crystals missed measurements by more, nearly always falling short, and sometimes had the wrong sign.", "The highest power factor is sought among the dopings of 10¹⁷ to 10²¹ per cm³ that give the coefficient the carriers' own sign, and leave the Fermi level within 0.5 eV of the gap.", "Doping only moves the Fermi level in the static crystal's bands, which is crude at 10²¹ per cm³. Phonon drag and polarons are left out, and whether the crystal can be so doped or so heated isn't calculated.", "The remaining notes are on the crystal's structure and ground state.", "r²SCAN puts Cu's and Ag's filled d levels too high, so such a compound's gap is typically 0.8 to 1.5 eV too narrow, and can close."], "values": {"net_doping_per_cm3": [1e+18, 1e+19, 1e+20, 1e+21], "seebeck_coefficient_microvolt_per_K": {"300 K": [-483, -288, -117, -29], "600 K": [-577, -380, -193, -62], "900 K": [-635, -437, -245, -92]}, "seebeck_coefficient_with_scattering_by_density_of_states_microvolt_per_K": {"300 K": [-433, -239, -76, 13], "600 K": [-519, -322, -137, -5], "900 K": [-571, -373, -182, -38]}, "seebeck_coefficient_by_axis_microvolt_per_K": {"a": {"300 K": [-480, -285, -114, null], "600 K": [-568, -370, -181, null], "900 K": [-613, -415, -220, null]}, "b": {"300 K": [-480, -285, -113, -2], "600 K": [-566, -369, -180, -13], "900 K": [-610, -412, -216, -28]}, "c": {"300 K": [-487, -292, -123, -47], "600 K": [-590, -394, -208, -92], "900 K": [-661, -463, -273, -127]}}, "conductivity_over_relaxation_time_1e18_per_ohm_m_s": {"300 K": [0.029, 0.29, 2.8, 18], "600 K": [0.026, 0.26, 2.5, 17], "900 K": [0.023, 0.23, 2.2, 16]}, "conductivity_over_relaxation_time_by_axis_1e18_per_ohm_m_s": {"a": {"300 K": [0.024, 0.24, 2.2, null], "600 K": [0.021, 0.21, 2.0, null], "900 K": [0.017, 0.17, 1.6, null]}, "b": {"300 K": [0.028, 0.27, 2.5, 13], "600 K": [0.024, 0.23, 2.2, 11], "900 K": [0.019, 0.19, 1.8, 9.1]}, "c": {"300 K": [0.036, 0.36, 3.5, 31], "600 K": [0.034, 0.34, 3.4, 30], "900 K": [0.033, 0.33, 3.2, 30]}}, "fermi_level_above_the_conduction_band_bottom_eV": {"300 K": [-0.08, -0.02, 0.07, 0.31], "600 K": [-0.22, -0.1, 0.04, 0.29], "900 K": [-0.39, -0.21, -0.01, 0.26]}, "conductivity_mass_in_electron_masses": {"300 K": [0.96, 0.97, 1.0, 1.5], "600 K": [1.1, 1.1, 1.1, 1.6], "900 K": [1.2, 1.2, 1.3, 1.8]}, "seebeck_mass_in_electron_masses": {"300 K": [0.92, 0.92, 0.94, 0.96], "600 K": [0.96, 0.96, 0.97, 1.1], "900 K": [1.0, 1.0, 1.0, 1.1]}, "highest_power_factor_over_relaxation_time_1e10_W_per_m_K2_s": {"300 K": 3.8, "600 K": 10, "900 K": 16}, "doping_at_that_power_factor_per_cm3": {"300 K": 7e+19, "600 K": 2e+20, "900 K": 3e+20}, "seebeck_coefficient_at_that_power_factor_microvolt_per_K": {"300 K": -137, "600 K": -145, "900 K": -154}, "gap_of_these_bands_eV": 3.96}, "structure": {"cell": {"a": 10.349, "b": 8.317, "c": 3.874}, "sites": [["Ag", "4a", 0.0776, 0.0877, 0], ["B", "4a", 0.028, 0.3981, 0.4226], ["B", "4a", 0.1636, 0.7447, 0.1554], ["B", "4a", 0.1861, 0.4584, 0.9647], ["O", "4a", 0.035, 0.7448, 0.0617], ["O", "4a", 0.0727, 0.5072, 0.7214], ["O", "4a", 0.1324, 0.3518, 0.2137], ["O", "4a", 0.2058, 0.8882, 0.2849], ["O", "4a", 0.2352, 0.6095, 0.1166]], "relaxed_in": "r²SCAN", "starting_structure": "a calculated one from the Materials Project"}, "ground_state": {"method": "r²SCAN", "program": "dft", "energy_above_hull_meV_per_atom": 7, "magnetic_order": "none"}, "notes_on_the_results": {"notes": ["The bands are r²SCAN's, corrected by a fit to HSE06's own levels at 38 k-points. Near the edges the fit misses a point that is left out of it by about 3 meV, on average.", "The bands have a gap of 3.96 eV, against a gap of 2.67 eV in r²SCAN with spin–orbit coupling.", "Within 0.3 eV of their bottom, the conduction bands have minima at Γ (one valley) and at the zone-boundary point k = (0.5, 0, 0) (one valley, in one spin–orbit branch, 0.25 eV higher). Here k is in the reciprocal axes of the conventional cell. Valleys with a barrier of under 15 meV between them count as one. Where the coupling parts the spins, a valley that is named for a point may lie beside it. Where two bands cross, the interpolation can make the crossing look like a valley.", "The sums count the calculated bands' states within 1.2 eV of the band edges, with BoltzTraP2's limit on the Fermi function's argument (fd._FD_XMAX) set to 60. For the second set, our script finds the mean squared velocity at each energy in bins of 0.005 meV, on up to eight randomly shifted k-meshes.", "BoltzTraP2 interpolated the bands from 175 k-points that symmetry leaves distinct, and misses further points near the edges by about 3 meV. The crystal's lattice planes lie up to 10.3 Å apart, so each k-point near a band edge was put on a line of 12 across the zone, at right angles to those planes. As a check, the sums were repeated with lines of half as many, and with a Fourier series that is smoother from one line to the next, each time with other random shifts. That changes the given tables of Seebeck coefficients and conductivities by 4% or less, with a coefficient's size taken as at least 86 μV/K and at most 500. Any that it changes by over 5%, or doesn't give, is null, as is an axis's coefficient wherever its conductivity is. So is any mass or power factor that rests on one, or itself changes by over 10%, or whose best doping isn't settled.", "The remaining notes are on the crystal's structure and ground state.", "The crystal lies 7 meV per atom above another structure of this formula, one built by analogy with a form of LiB₃O₅, in space group Pna2_1 too but 11% larger in volume."]}, "run_times": {"this_property": ["r²SCAN+SOC single point with band energies, 3 runs (36 atoms, 36 k-points): from 31 s (bands at 8 k-points) to 76 s (bands at 69 k-points) on 16 vCPUs (AMD EPYC), summing to 2.6 min.", "Gaussian-process model of a hybrid's correction to the bands, 3 runs: 1 s each on 4 vCPUs (AMD EPYC), summing to 3 s.", "HSE06+SOC single point with band energies, 5 runs (36 atoms, 12 k-points, bands at 6 k-points, light settings): 2.2 to 2.8 min each on 32 vCPUs (AMD EPYC), summing to 13 min.", "r²SCAN+SOC single point with band energies, 2 runs (36 atoms, 36 k-points, bands at 61 k-points): 82 s to 2.9 min each on 16 vCPUs (Intel Xeon).", "BoltzTraP2, band interpolation and Boltzmann transport, 3 runs (36 atoms, 32 bands): from 37 s (175 irreducible k-points) to 44 s (94 irreducible k-points) on 4 vCPUs (Intel Xeon), summing to 2.1 min.", "BoltzTraP2, band interpolation and search for valleys (36 atoms, 32 bands, 59 irreducible k-points): 2 s on 4 vCPUs (Intel Xeon).", "Together these used 8.8 vCPU-hours."]}}